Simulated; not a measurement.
{"formula": "La2Rh3IrP4", "space_group": "P-4m2", "property": "orbital make-up of the electronic states", "method": {"name": "r²SCAN, with Löwdin's projections of the states", "program": "our DFT code", "known_error": "In our tests on 61 crystals, our DFT code and VASP agreed within 0.05 eV on a centre and 1 point on a share nine times in ten, but another choice of orbitals often changes a share by 10 to 60% of itself, and typically moves a centre by 0.1 eV, or by 0.3 for an early metal's d and 0.7 for a metal's p."}, "notes": ["Our DFT code projects the states on free atoms' orbitals, made orthogonal by Löwdin's method, and our own script averages over energy, so counts and shares are approximate.", "A shell's centre is the mean energy of the middle 80% of its filled states, over all its element's atoms, and its marks are the means around their 10% and 90% points. Its count includes its share of the bonds, so a formally empty shell has one too.", "Energies are from the Fermi level, and states are counted down to −12 eV, or −17 for La 5d and P 3p. A shell may have gaps between its marks, so its centre is a mean and needn't be a level. Weight in a distant band can pull a mark far out, and the centre too.", "Densities of states are of both spins, and are converged to about 5%, except beside narrow peaks and in dips. Those at the Fermi level are averaged over about 0.1 eV, so beside a steep edge they take in its tail.", "The rest of the states lies in shells that aren't named, such as most elements' outer s, or in no orbital, as between the atoms. Most metals' empty p shells aren't projected on, so their neighbours' counts and shares take in part of that weight.", "The d shell of La is wide enough to take in part of the neighbours' states, so its weight in the filled states and at the Fermi level can be too high.", "The f shell of La is empty in the free atom, so its count is mixed in from other states, and its weight in the filled states and at the Fermi level depends much on the projection.", "These states are calculated without spin–orbit coupling, which would split Ir 5d."], "structure": {"cell": {"a": 4.185, "c": 9.661}, "sites": [["La", "2g", 0, 0.5, 0.2586], ["Rh", "1a", 0, 0, 0], ["Rh", "2g", 0, 0.5, 0.6103], ["Ir", "1b", 0.5, 0.5, 0], ["P", "1c", 0.5, 0.5, 0.5], ["P", "1d", 0, 0, 0.5], ["P", "2g", 0, 0.5, 0.8627]], "relaxed_in": "r²SCAN", "starting_structure": "a calculated one from the Alexandria database"}, "values": {"filled_shells": {"La 5d": {"electrons_per_atom": 2.3, "centre_eV": -3.15, "lower_mark_eV": null, "upper_mark_eV": -0.5}, "La 4f": {"electrons_per_atom": 0.2, "centre_eV": -2.2, "lower_mark_eV": -6.1, "upper_mark_eV": -0.3}, "Rh 4d": {"electrons_per_atom": 8.2, "centre_eV": -3.4, "lower_mark_eV": -6.0, "upper_mark_eV": -1.4}, "Ir 5d": {"electrons_per_atom": 8.0, "centre_eV": -3.47, "lower_mark_eV": -5.9, "upper_mark_eV": -1.4}, "P 3p": {"electrons_per_atom": 3.5, "centre_eV": -4.64, "lower_mark_eV": -7.0, "upper_mark_eV": -1.1}}, "states_at_the_fermi_level_per_eV_per_atom": 0.49, "mean_states_per_eV_per_atom_in_ranges_from_the_fermi_level": {"−1.5 to 0 eV": 0.52, "−0.3 to 0 eV": 0.46, "0 to 0.3 eV": 0.47, "0 to 1.5 eV": 0.39}, "shares_at_the_fermi_level_percent": {"Rh 4d": 29, "P 3p": 21, "La 5d": 20, "Ir 5d": 17, "La 4f": 4, "the rest": 8}, "states_at_the_fermi_level_per_eV_per_atom_of_its_element": {"La 5d": 0.48, "La 4f": 0.093, "Rh 4d": 0.48, "Ir 5d": 0.85, "P 3p": 0.26}}, "ground_state": {"method": "r²SCAN", "program": "our DFT code", "energy_above_hull_meV_per_atom": 25, "magnetic_order": "none"}, "notes_on_the_results": {"notes": ["Part of La 5d lies far down, among the s bands, which pull its lower mark down to −9.6 eV, so that isn't given as a value.", "Within 1.5 eV of the Fermi level the density of states, per eV and atom and averaged over about 0.1 eV, is highest (0.69) at the lower end of that range. Within 1.5 eV of the Fermi level it is lowest (0.29) at +1.35 eV."]}, "run_times": {"this_property": ["Our DFT code, r²SCAN single point with density of states (10 atoms, 324 k-points, 1,792-point k-mesh for the density of states): 24 s on 16 vCPUs (AMD EPYC)."]}}